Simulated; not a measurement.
{"formula": "SiO2", "space_group": "P4_12_12", "property": "vacancy", "of": {"defect": "O vacancy", "charge": 0}, "method": {"name": "r²SCAN supercell, relaxed in a fixed cell", "program": "dft", "known_error": "In 25 pure metals the vacancy's energy was 0.3 eV from the measured one on average and up to 1.1 eV off, and O's in twelve oxides 0.8 eV and up to 1.9; no alloy or metallic compound was checked, and of magnetic compounds only two oxides, whose O vacancies were 0.3 and 0.9 eV too high."}, "notes": ["It is in a supercell of 96 atoms that repeats every 12.1 Å.", "In the compound the chemical potential of O is at most its element's, and wherever it is lower, the vacancy costs less by as much.", "Only the neutral defect was calculated, though in a crystal with a gap a charged one may cost less.", "The remaining notes are on the crystal's structure and ground state.", "A real form can lie above another if it is made at high pressure or temperature. DFT can also misrank two forms, as r²SCAN puts rutile above anatase, and hcp Co above bcc.", "The gap in r²SCAN is typically 20 to 30% too narrow, by our tests."], "caution": "The crystal's structure or ground state is in some doubt; see the notes after the results.", "values": {"formation_energy_with_its_atom_put_in_its_element_eV": 5.49, "the_same_with_no_atom_moved_eV": 6.77, "element_as": "O₂ molecules", "change_of_net_moment_muB": 0.0}, "structure": {"cell": {"a": 4.984, "c": 6.926}, "sites": [["Si", "4a", 0.1982, 0.1982, 0], ["O", "8b", 0.1081, 0.7616, 0.4309]], "relaxed_in": "r²SCAN", "starting_structure": "a measured one from the Crystallography Open Database"}, "ground_state": {"method": "r²SCAN", "program": "dft", "energy_above_hull_meV_per_atom": 7, "magnetic_order": "none"}, "notes_on_the_results": {"notes": ["Relaxing moves the nearest atoms: 2 Si by 0.13 to 0.45 Å inwards. The distances that shorten by 0.4 Å or more, to under 3.6 Å, are 1 Si–Si from 3.08 to 2.38 Å, 2 O–Si from 3.75 to 3.33 Å, 2 O–Si from 4.17 to 3.40 Å and 1 O–Si from 4.04 to 3.39 Å. Further out, 2 O move by 0.7 to 0.9 Å.", "The crystal's gap in r²SCAN is 6.34 eV, and the vacancy leaves 2.0 electrons in it, about 0.5 eV above the valence band.", "A learned potential (PET-OMat) gave DFT its first guess, and found no other low minimum by pushing the atoms around this vacancy. From the undistorted crystal, DFT reached the same energy.", "The remaining notes are on the crystal's structure and ground state.", "The crystal lies 7 meV per atom above another structure of this formula, a measured one (COD 9005017) in space group P3_221."]}, "run_times": {"this_property": ["The learned potential PET-OMat, relaxations of a supercell with a vacancy (95 atoms, 1 defect position): 4.2 min on 16 vCPUs (AMD EPYC).", "r²SCAN relaxation in a fixed cell, 3 runs (4 k-points): from 19 s (96 atoms, 7 steps) to 38 s (95 atoms, 9 steps) on 16 vCPUs (AMD EPYC), summing to 92 s.", "r²SCAN single point, 7 runs: from 13 s (95 atoms, 4 k-points) to 40 s (95 atoms, 16 k-points) on 16 vCPUs (AMD EPYC), summing to 2.7 min.", "r²SCAN single point, 2 runs (12 atoms): 6 s (32 k-points) and 9 s (128 k-points) on 4 vCPUs (AMD EPYC).", "Together these used 2.3 vCPU-hours.", "Its runs, timed or not, include those on the perfect crystal, but not any shared ones behind its element's energy."]}}